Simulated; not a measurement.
{"step": "H in the O vacancy + H on a nearby anion → the vacancy + H₂, in a cell of charge +2", "site": "a vacancy of O", "place": "6.0 Å into the amorphous HfO₂ from interface 2, amorphous In₃GaZn₂O₈ over amorphous HfO₂", "stack": "amorphous HfO₂ on amorphous In₃GaZn₂O₈", "series": ["the reactions of one O vacancy (at O194, a vacancy of O) in a stack of amorphous HfO₂ on amorphous In₃GaZn₂O₈, by the reagent", "the step H in the O vacancy + H on a nearby anion → the vacancy + H₂, in a cell of charge +2, at the O vacancy of amorphous HfO₂ in a stack of amorphous HfO₂ on amorphous In₃GaZn₂O₈, by its depth at interface 2, amorphous In₃GaZn₂O₈ over amorphous HfO₂", "H in the O vacancy + H on a nearby anion → the vacancy + H₂, in a cell of charge +2, at the vacancy that O194 leaves in a stack of amorphous HfO₂ on amorphous InGa₃Zn₂O₈, and in stacks made from the same glass, by the channel's share of In among In and Ga"], "model": "The clean cell has 260 atoms and is 11.0 × 11.0 Å in the plane. It repeats 14 Å of amorphous In₃GaZn₂O₈ and 12 Å of amorphous HfO₂, with no vacuum. The periodic stack has 14 Å of amorphous In₃GaZn₂O₈ and 12 Å of amorphous HfO₂, with two abrupt interfaces and no hydrogen. Both glasses were melted and quenched together, with walls to keep their cations from mixing, on the learned potential NEP89, and then annealed on the learned potential PET-MAD, while a restraint kept the layers from polarising along the normal. This one was chosen from 8 that r²SCAN relaxed, by their energies, gaps, built-in fields and odd coordinations. It was quenched as InGaZnO₄, and In then replaced half of the Ga, evenly in depth and on the sites with more neighbours. r²SCAN aged it by keeping whichever of 812 local disturbances lowered it, and relaxed its atoms and its period at a fixed area. The glass rearranged on that replacement, with atoms moving by up to 2.3 Å, so a site may have other neighbours than in the InGaZnO₄ stack. The disorder of so small a cell leaves a built-in field of about 0.4 V/nm in the amorphous In₃GaZn₂O₈, in r²SCAN. It is one model of many possible local structures.", "method": "Plane-wave PAW DFT in our DFT code, with waves that fade out about a cutoff of 510 eV and end at 561, the one k-point (¼, ¼, ¼) and 0.01 eV of Gaussian smearing. A model of springs sketched routes for this step, with its possible partners and the sides from which they meet. A learned potential followed those, and proposed 4 routes. The meta-GGA r²SCAN took a single point at each one's top, and relaxed the ends of the lowest 3, with all atoms free in a fixed lattice. It ran a climbing-image nudged elastic band of five inner images on 1 of them. The screened hybrid HSE06 then relaxed that route's ends and band again. The values in the double range-separated hybrid HISS are single points on HSE06's structures. A charge's periodic images are removed by this study's own solution of Komsa and Pasquarello's model for layered dielectrics. A band edge is the bulk's in the same functional, lined up by the potential in its layer. Every functional's start, top and end were solved with a search for lower electronic states. This is one step at one site of one model, and another mechanism can be lower. The energies have no vibrations, tunnelling or temperature.", "known_errors": "Against 10 measured activation energies of H₂'s reaction with dangling bonds and of the H's loss, with zero-point terms, HSE06 was 0.35 eV off on average (16% of their size). That missed our marks, but beat predicting no change between like cases. The others' mean misses were: HISS 0.36 eV (17%), r²SCAN 0.39 eV (18%). At the Si and Ge of a channel, its barriers counted from H₂ in the gas were on average 0.33 eV too low (21%), and its energies to free an H atom 0.48 eV too high (18%). Some of the measured barriers count from H₂ dissolved in the oxide, which could move that first error by 0.1 eV (6%) either way. Those are all in Si, SiGe, SiC or SiO₂, and no other material's, passivant's or step's energy was checked. In 162 cases drawn at random, a wider search from another seed found a top over 0.1 eV lower in r²SCAN for 11, by up to 1.05 eV (65% of its barrier). In 124 cases, VASP's r²SCAN barrier on the same structures differed by 0.01 eV on average (0.9%).", "conventions": "The reaction energy is the end's less the start's. Each is this route's own local minimum, with the reactants or the products side by side, and their lowest form can lie well under it. Atoms keep their numbers in the clean stack, but for added ones and the site's own H, which follow those, and z runs across the layers. Each near atom is given in one periodic image, so a bond may cross the cell's edge. An IAO charge is an atom's charge in our DFT code's intrinsic atomic orbitals. This thin cell's gap is wider than the bulk's, so it can hold a carrier on atoms that it would leave in a thick layer.", "bonds_in_HSE06": {"broken": ["O92–H262", "Hf158–H261", "Hf163–H261"], "formed": ["H261–H262"]}, "barrier_eV": {"HSE06": 1.94, "HISS": 2.09, "r²SCAN": 1.79}, "reverse_barrier_eV": {"HSE06": 0.47, "HISS": 0.55, "r²SCAN": 0.47}, "reaction_energy_eV": {"HSE06": 1.47, "HISS": 1.54, "r²SCAN": 1.32}, "agreement_of_the_functionals": {"spread_of_the_barrier": "0.30 eV, or 15% of HSE06's barrier", "all_give_the_reaction_energy_one_sign": true}, "paths": {"HSE06": {"distance_along_it_angstrom": [0.0, 0.57, 1.02, 1.77, 2.36, 3.25, 4.06], "uncorrected_energy_eV": [0.0, 0.4, 0.47, 1.11, 1.94, 1.56, 1.47], "lengths_angstrom": {"O92–H262": [0.98, 1.19, 1.59, 2.12, 2.4, 2.25, 2.24], "Hf158–H261": [2.0, 1.98, 1.98, 2.0, 2.24, 2.46, 2.73], "Hf163–H261": [2.21, 2.25, 2.22, 2.36, 2.47, 3.08, 3.51], "Hf177–H261": [2.24, 2.2, 2.32, 2.56, 2.62, 2.75, 2.51], "O252–H262": [1.85, 1.25, 1.02, 0.98, 1.35, 2.02, 2.27], "H261–H262": [2.43, 2.33, 2.17, 1.57, 0.93, 0.76, 0.75]}}, "r²SCAN": {"distance_along_it_angstrom": [0.0, 0.73, 1.48, 2.27, 2.81, 3.76, 3.99], "uncorrected_energy_eV": [0.0, 0.43, 0.84, 1.79, 1.53, 1.33, 1.33], "lengths_angstrom": {"O92–H262": [0.98, 1.48, 1.94, 2.41, 2.31, 2.24, 2.26], "Hf158–H261": [1.99, 1.98, 1.98, 2.23, 2.35, 2.6, 2.71], "Hf163–H261": [2.22, 2.28, 2.33, 2.48, 2.78, 3.41, 3.52], "Hf177–H261": [2.23, 2.19, 2.47, 2.58, 2.7, 2.58, 2.49], "O252–H262": [1.85, 1.06, 0.99, 1.33, 1.84, 2.22, 2.26], "H261–H262": [2.45, 2.28, 1.77, 0.94, 0.77, 0.75, 0.75]}}}, "hydrogen's_vibrations_in_r²SCAN": {"moving_atoms_with_all_others_held": ["H261", "H262"], "harmonic_modes_per_cm": {"start": [703, 942, 1028, 1086, 1444, 3303], "top": ["815i", 555, 790, 1284, 1429, 1969], "end": [341, 399, 503, 604, 690, 4199]}, "zero_point_energy_to_add_eV": {"barrier": {"H": -0.154, "D": -0.109}, "reverse_barrier": {"H": -0.044, "D": -0.031}, "reaction_energy": {"H": -0.11, "D": -0.078}}}, "rates": {"about": "Estimates as (kT/h) exp(−barrier/kT), with any zero-point term above, and with no entropy or tunnelling. They are for atoms that already lie as at that end, so the supply of a reactant isn't in them. A barrier under 0.15 eV has none, nor has a path with no top between its ends, or an end that is held or that lies over a dip. The isotope ratio is from the harmonic partition functions of the modes above. An error of 0.1 eV is a factor of 18 at 125 °C, and of 6 at 400 °C.", "forward at 125 °C": {"log10_per_second": {"HSE06": -9.7, "HISS": -11.6, "r²SCAN": -7.8}, "spread_in_decades": 3.8, "rate_over_that_with_D_for_every_moving_H": 3.7}, "forward at 400 °C": {"log10_per_second": {"HSE06": -0.2, "HISS": -1.3, "r²SCAN": 0.9}, "spread_in_decades": 2.2, "rate_over_that_with_D_for_every_moving_H": 2.3}, "reverse at 125 °C": {"log10_per_second": {"HSE06": 7.5, "HISS": 6.5, "r²SCAN": 7.5}, "spread_in_decades": 1.0, "rate_over_that_with_D_for_every_moving_H": 2.3}, "reverse at 400 °C": {"log10_per_second": {"HSE06": 10.0, "HISS": 9.4, "r²SCAN": 10.0}, "spread_in_decades": 0.6, "rate_over_that_with_D_for_every_moving_H": 2.1}}, "electrons_in_HSE06": {"gap of amorphous In₃GaZn₂O₈, eV": 2.26, "start": {"iao_charges": {"H261": -0.29, "H262": 0.37, "Hf158": 1.52, "Hf177": 1.49, "Hf163": 1.43, "O252": -0.8}, "localised orbitals over the valence edge of amorphous In₃GaZn₂O₈": [{"eV": 5.46, "spin": "both", "filling": 0.0, "largest_shares": {"Hf177": 0.14, "Hf158": 0.1, "H261": 0.08, "Hf163": 0.05}}]}, "top": {"iao_charges": {"H261": -0.2, "H262": 0.22, "Hf158": 1.57, "Hf177": 1.49, "Hf163": 1.47, "O252": -0.8}, "localised orbitals over the valence edge of amorphous In₃GaZn₂O₈": [{"eV": 5.39, "spin": "both", "filling": 0.0, "largest_shares": {"Hf158": 0.11, "Hf163": 0.08, "Hf177": 0.07, "H261": 0.05}}]}, "end": {"iao_charges": {"H261": -0.03, "H262": 0.07, "Hf158": 1.58, "Hf177": 1.48, "Hf163": 1.48, "O252": -0.8}, "localised orbitals over the valence edge of amorphous In₃GaZn₂O₈": [{"eV": 4.9, "spin": "both", "filling": 0.0, "largest_shares": {"Hf158": 0.19, "Hf163": 0.13, "Hf177": 0.09, "H261": 0.06}}]}}, "ends_in_HSE06": {"start": [{"atom": "H261", "bonds_angstrom": {"Hf158": 1.997, "Hf163": 2.207, "Hf177": 2.239}, "bond_angles_degrees": [93.2, 107.7, 111.2]}, {"atom": "H262", "bonds_angstrom": {"O92": 0.977}}, {"atom": "Hf158", "bonds_angstrom": {"H261": 1.997, "O226": 2.008, "O258": 2.017, "O223": 2.099, "O100": 2.202, "O241": 2.253, "O219": 2.635}}, {"atom": "Hf177", "bonds_angstrom": {"O255": 2.042, "O214": 2.085, "O232": 2.116, "O241": 2.128, "O252": 2.13, "O120": 2.189, "H261": 2.239}}, {"atom": "Hf163", "bonds_angstrom": {"O202": 2.043, "O88": 2.088, "O97": 2.111, "O223": 2.165, "O252": 2.181, "H261": 2.207, "O127": 2.229, "O232": 2.284}}, {"atom": "O252", "bonds_angstrom": {"Hf177": 2.13, "Hf170": 2.153, "Hf163": 2.181}, "bond_angles_degrees": [97.0, 103.4, 155.2]}], "end": [{"atom": "H261", "bonds_angstrom": {"H262": 0.754}}, {"atom": "H262", "bonds_angstrom": {"H261": 0.754}}, {"atom": "Hf158", "bonds_angstrom": {"O258": 1.962, "O226": 1.996, "O223": 2.055, "O100": 2.183, "O241": 2.251, "O219": 2.471}}, {"atom": "Hf177", "bonds_angstrom": {"O214": 2.013, "O255": 2.02, "O252": 2.092, "O241": 2.13, "O232": 2.138, "O120": 2.186}}, {"atom": "Hf163", "bonds_angstrom": {"O88": 2.039, "O202": 2.049, "O97": 2.086, "O252": 2.125, "O223": 2.165, "O127": 2.194, "O232": 2.324}}, {"atom": "O252", "bonds_angstrom": {"Hf177": 2.092, "Hf163": 2.125, "Hf170": 2.198}, "bond_angles_degrees": [101.8, 105.3, 150.5]}]}, "near_atoms_in_HSE06_angstrom": {"start": {"H262": [-1.4, 0.43, -0.2], "H261": [0.83, 0.1, 0.7], "O252": [-0.06, 0.06, -1.43], "Hf163": [1.0, 1.81, -0.69], "Hf177": [1.39, -1.39, -0.87], "O92": [-2.14, 0.57, 0.43], "O202": [-0.38, 2.54, 0.63], "O232": [2.68, 0.29, -0.94], "O241": [2.49, -1.65, 0.94], "Hf166": [-1.56, 1.75, 2.07], "Hf158": [2.27, 0.29, 2.07], "O87": [-1.75, -2.26, 1.26], "O219": [-0.1, 0.72, 3.14], "O223": [2.33, 2.09, 1.0], "Hf170": [-1.35, -1.02, -2.78], "O88": [-0.43, 2.74, -1.89], "O255": [0.38, -2.2, -2.45], "O120": [0.92, -3.38, -0.09], "O139": [-3.16, -0.61, -1.71], "O97": [2.0, 2.2, -2.51], "O137": [-1.58, 0.89, -3.65], "Hf167": [-3.91, 1.1, -0.67], "O214": [3.18, -2.18, -1.6], "Hf178": [0.14, 2.05, -3.74], "O127": [1.59, 3.96, -0.57], "O221": [-3.07, 2.86, -0.81], "Hf142": [-0.87, -3.36, 2.57], "O226": [4.22, 0.06, 1.65], "Hf160": [4.39, -1.2, 0.04], "O200": [1.15, -3.49, 2.71], "O100": [2.53, -1.21, 3.67], "O258": [2.41, 1.37, 3.77]}, "top, those over 0.1 Å from the start": {"H262": [0.0, 0.0, 0.0], "H261": [0.43, 0.06, 0.82], "O252": [-0.03, 0.0, -1.35], "Hf163": [1.01, 1.9, -0.73], "Hf177": [1.49, -1.49, -1.01], "O92": [-2.27, 0.61, 0.49], "O241": [2.4, -1.6, 0.9], "Hf166": [-1.61, 1.68, 1.97]}, "end, those over 0.1 Å from the start": {"H262": [-0.36, -0.59, 0.67], "H261": [0.16, -0.97, 1.07], "O252": [0.08, 0.09, -1.46], "Hf163": [0.99, 1.89, -0.79], "Hf177": [1.46, -1.42, -1.03], "O92": [-2.25, 0.59, 0.49], "O241": [2.36, -1.5, 0.91], "Hf166": [-1.61, 1.68, 1.97], "Hf158": [2.27, 0.34, 2.2], "O87": [-1.92, -2.35, 1.37], "O219": [-0.02, 0.71, 3.06], "O223": [2.19, 2.02, 1.01], "Hf167": [-3.84, 1.12, -0.6], "O226": [4.2, 0.1, 1.74], "Hf160": [4.34, -1.1, 0.09]}}, "run_times": ["r²SCAN relaxation in our DFT code (260 atoms): 135 s on 16 vCPUs (AMD EPYC).", "r²SCAN single point with a search for lower states in our DFT code, 4 runs (260 to 261 atoms): 173 to 690 s each on 32 vCPUs (AMD EPYC, Intel Xeon).", "sketches of the reaction's routes from a model of springs: 6 s on 2 vCPUs (AMD EPYC).", "searches for saddles and their ends with a learned potential, and not DFT (261 atoms): 33 s on one shared H100.", "r²SCAN single point in our DFT code, 4 runs (261 atoms): 95 to 129 s each on 16 vCPUs (AMD EPYC, Intel Xeon).", "r²SCAN relaxation of a reaction's end in our DFT code, 6 runs (261 atoms): 189 to 398 s each on 16 vCPUs (AMD EPYC, Intel Xeon).", "r²SCAN elastic band in our DFT code (261 atoms): 1,241 s on 32 vCPUs (Intel Xeon).", "HSE06 relaxation in our DFT code (260 atoms): 35 s on one H200.", "HSE06 single point with a search for lower states in our DFT code (260 atoms): 1,199 s on 32 vCPUs (AMD EPYC).", "HSE06 relaxation of a reaction's end in our DFT code, 2 runs (261 atoms): 23 to 27 s each on one H200.", "HSE06 elastic band in our DFT code (261 atoms): 164 s on one H200.", "HSE06 single point with a search for lower states in our DFT code, 3 runs (261 atoms): 60 to 62 s each on one H200.", "HISS single point with a search for lower states in our DFT code, 3 runs (261 atoms): 83 to 102 s each on one H200.", "HISS single point with a search for lower states in our DFT code (260 atoms): 1,479 s on 32 vCPUs (AMD EPYC).", "r²SCAN displacements of hydrogen in our DFT code, 3 runs (261 atoms): 443 to 1,238 s each on 16 vCPUs (AMD EPYC, Intel Xeon)."]}